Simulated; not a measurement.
{"conductor": "MoSi2 (C11b)", "space_group": "I4/mmm (139)", "shape": "a free-standing (001) film with both faces ending in Si that, as cut, lies 1.29 Å above the next layer, of Mo", "atoms_in_the_bare_cut's_repeat": "Mo3Si6", "cover_on_the_upper_face": "Cl", "nominal_thickness_nm_at_r²SCAN's_lattice": 1.17, "series": ["The (001) films of MoSi2 (C11b) with both faces ending in Si that, as cut, lies 1.29 Å above the next layer, of Mo, with Cl on the upper face", "Covers on the 1.17 nm (001) film of MoSi2 (C11b) with both faces ending in Si that, as cut, lies 1.29 Å above the next layer, of Mo"], "about": "The ballistic conductance counts the channels that are open along the current, with the atoms at rest. It's the most that this perfect periodic structure could pass, with ideal contacts, and isn't a resistivity: a real line conducts far less once it's longer than a mean free path, and roughness can scatter its surface's states most.", "method": "Plane-wave PAW DFT in VASP, in r²SCAN, PBEsol and RPBE, at 450 eV, with the datasets Si, Cl and Mo_pv, about 13 Å of vacuum and no dipole correction. The structure is r²SCAN's, and in PBEsol and RPBE it's scaled evenly to that method's own bulk volume, without being relaxed again. The self-consistent run, which gives the work function, has a Gaussian smearing of 0.06 eV, and k-points that span 60 Å or more. In its fixed potential we took the bands and their slopes at 405 k-points in r²SCAN, on a mesh that is 2 times as fine near the Fermi level. Our own script then continued each level linearly across its cell of that mesh, found the chemical potential at 300 K, and averaged the number of open channels over the electrons' energies. The bulk's values are calculated likewise, along the same direction. The nominal thickness is that of a layer that holds the conductor's atoms at the bulk's mean volume for an atom. The adsorption energy is over the bare film and half of a molecule of Cl2, at 0 K and with no zero-point energy, so a negative one binds. 1 fΩ m² is 10⁻¹⁵ Ω m², and one quantum is 77.5 µS.", "structure_found_by": "It's a flat cut through the crystal. It keeps r²SCAN's bulk lattice along its plane, in the shortest repeat. PBEsol relaxed all its atoms, both as cut and from a shaken start with no symmetry. The shaken one ended no lower, to within 5 meV, so r²SCAN then relaxed the other. Longer repeats and other packings weren't searched, so it needn't be the lowest form, and a real film might reconstruct or break up. One Cl atom in each repeat was then set on the upper face at 6 places in turn, and the whole film was shaken and relaxed in PBEsol. Those ended up to 0.76 eV apart, and r²SCAN relaxed the lowest, in any symmetry that it nearly had and that cost it no energy. Other coverages, other orders and starts beneath the face weren't tried. The cover has one atom in each repeat of the bare film, or 9.7 per nm². It's perfectly ordered, so it changes the bands but scatters nothing. Its atoms lie 3.2 Å apart, in rows that are 3.2 Å apart and run at 0° to [010] and 45° to [110]. r²SCAN's relaxation has 0.1 eV of smearing, and k-points that span 40 Å or more. With those it also tried a start with parallel moments and one with mixed signs. No moment of 0.1 μB stayed that lowers the cell by 3 meV, so the final runs start with no spin.", "tests": "Our sums gave free electrons' exact conductance within 1% in one, two and three dimensions, but they can miscount at a node or a small gap, usually upwards, unless the mesh there is very fine. Several metals' bulk conductances are within about 1% of those that a second code, our DFT code, gave by another method, and CoSi's and CuAl2's within 3%. A finer mesh moved most tested bulks' by at most about 1%. In seven films, of Cu, Ru, Mo, NiAl, MoP, CoSi and NbAs, a cutoff of 600 eV, 5 Å more vacuum, denser k-points or a finer mesh for the bands moved r²SCAN's conductance by at most 1.1%, its excess energy by 0.4% and its work function by 0.03 eV (0.7%). ", "lab_check": "The conductance hasn't been checked against measurements. The work functions missed our check, on 24 clean faces of ten elements, in films of 1.5 nm or more, against Derry, Kern and Worth's recommended values (as arXiv:1902.07811 quotes them). On average r²SCAN's were 0.28 eV (5.9%) off, PBEsol's 0.20 eV (4.2%) and RPBE's 0.41 eV (8.7%), mostly too low, where our mark was 5%. Their changes between faces were 38 to 43% off, against a mark of 35%, though about 89% had the right sign.", "results": {"r²SCAN": {"ballistic_conductance_along": {"[010]": {"in_quanta_of_2e2_over_h_per_nm_of_width": 5.21, "per_area_of_the_cross_section_per_fOhm_m2": 0.344, "the_bulk's_per_fOhm_m2": 0.108, "over_the_bulk's": 3.18, "over_the_bare_film's": 1.54, "quanta_with_the_chemical_potential_shifted_by_eV": {"-0.2": 6.01, "-0.1": 5.37, "+0.1": 5.22, "+0.2": 5.29}, "conductivity_over_the_bulk's_if_all_states_had_one_lifetime": 2.37}, "[110]": {"in_quanta_of_2e2_over_h_per_nm_of_width": 5.33, "per_area_of_the_cross_section_per_fOhm_m2": 0.352, "the_bulk's_per_fOhm_m2": 0.113, "over_the_bulk's": 3.13, "over_the_bare_film's": 1.54, "quanta_with_the_chemical_potential_shifted_by_eV": {"-0.2": 5.82, "-0.1": 5.45, "+0.1": 5.39, "+0.2": 5.53}, "conductivity_over_the_bulk's_if_all_states_had_one_lifetime": 2.37}}, "density_of_states_at_the_chemical_potential_per_eV_and_atom_of_the_conductor": 0.261, "the_bulk's_density_of_states": 0.0679, "mean_of_the_two_faces'_work_functions_eV": 4.96, "adsorption_energy_eV_per_atom": -2.18}, "PBEsol": {"lengths_scaled_by": 0.9975, "ballistic_conductance_along": {"[010]": {"in_quanta_of_2e2_over_h_per_nm_of_width": 5.68, "per_area_of_the_cross_section_per_fOhm_m2": 0.376, "the_bulk's_per_fOhm_m2": 0.118, "over_the_bulk's": 3.2, "over_the_bare_film's": 1.49, "quanta_with_the_chemical_potential_shifted_by_eV": {"-0.2": 6.17, "-0.1": 5.53, "+0.1": 6.01, "+0.2": 6.18}, "conductivity_over_the_bulk's_if_all_states_had_one_lifetime": 2.22}, "[110]": {"in_quanta_of_2e2_over_h_per_nm_of_width": 5.95, "per_area_of_the_cross_section_per_fOhm_m2": 0.394, "the_bulk's_per_fOhm_m2": 0.122, "over_the_bulk's": 3.24, "over_the_bare_film's": 1.52, "quanta_with_the_chemical_potential_shifted_by_eV": {"-0.2": 5.84, "-0.1": 5.55, "+0.1": 6.45, "+0.2": 6.47}, "conductivity_over_the_bulk's_if_all_states_had_one_lifetime": 2.22}}, "density_of_states_at_the_chemical_potential_per_eV_and_atom_of_the_conductor": 0.356, "the_bulk's_density_of_states": 0.0801, "mean_of_the_two_faces'_work_functions_eV": 4.85, "adsorption_energy_eV_per_atom": -2.07}, "RPBE": {"lengths_scaled_by": 1.0085, "ballistic_conductance_along": {"[010]": {"in_quanta_of_2e2_over_h_per_nm_of_width": 5.43, "per_area_of_the_cross_section_per_fOhm_m2": 0.355, "the_bulk's_per_fOhm_m2": 0.112, "over_the_bulk's": 3.19, "over_the_bare_film's": 1.49, "quanta_with_the_chemical_potential_shifted_by_eV": {"-0.2": 6.06, "-0.1": 5.38, "+0.1": 5.8, "+0.2": 6.05}, "conductivity_over_the_bulk's_if_all_states_had_one_lifetime": 2.25}, "[110]": {"in_quanta_of_2e2_over_h_per_nm_of_width": 5.58, "per_area_of_the_cross_section_per_fOhm_m2": 0.366, "the_bulk's_per_fOhm_m2": 0.116, "over_the_bulk's": 3.16, "over_the_bare_film's": 1.49, "quanta_with_the_chemical_potential_shifted_by_eV": {"-0.2": 5.74, "-0.1": 5.39, "+0.1": 6.17, "+0.2": 6.34}, "conductivity_over_the_bulk's_if_all_states_had_one_lifetime": 2.25}}, "density_of_states_at_the_chemical_potential_per_eV_and_atom_of_the_conductor": 0.339, "the_bulk's_density_of_states": 0.0802, "mean_of_the_two_faces'_work_functions_eV": 4.8, "adsorption_energy_eV_per_atom": -1.74}}, "agreement_on_the_conductance_per_area": {"[010]": {"range_across_methods_as_percent_of_their_mean": 9, "it_is": "above the bulk's in every method"}, "[110]": {"range_across_methods_as_percent_of_their_mean": 11, "it_is": "above the bulk's in every method"}}, "inside_the_film": {"about": "In r²SCAN. The shares of the conductance along [010] weigh each state by its projections on the atoms' spheres, which favour d orbitals.", "layers": 9, "spacings_of_the_top_layers_in_the_bulk_and_here_A": [[1.288, 1.306], [1.288, 1.264], [1.334, 1.316]], "the_cover": {"atoms_per_nm2": 9.7, "height_over_the_conductor's_highest_atom_A": 2.04, "bonds_within_1.25_times_its_shortest_A": {"Si": [2.04]}, "percent_of_the_conductance": 2.9}, "percent_of_the_conductance_by_layer_from_the_top": [["Si", 2.3], ["Mo", 40.7], ["Si", 1.0], ["Si", 1.8], ["Mo", 15.9], ["Si", 1.0], ["Si", 0.7], ["Mo", 25.5], ["Si", 8.2]]}, "structure_in_r²SCAN": {"repeat_A": [[3.2033, 0.0, 0.0], [0.0, 3.2033, 0.0]], "currents'_directions": {"[010]": [1.0, 0.0, 0.0], "[110]": [0.707, -0.707, 0.0]}, "atoms_A": [["Si", 0.063, 0.112, 7.531], ["Mo", 1.664, 1.714, 8.752], ["Si", 0.063, 0.112, 10.027], ["Si", 1.664, 1.714, 11.331], ["Mo", 0.063, 0.112, 12.634], ["Si", 1.664, 1.714, 13.929], ["Si", 0.063, 0.112, 15.245], ["Mo", 1.664, 1.714, 16.509], ["Si", 0.063, 0.112, 17.815], ["Cl", 0.063, 0.112, 19.855]]}, "notes_on_the_results": {"doubts": ["Cl atoms this close in their rows probably repel one another, so they bind more weakly than in a sparser cover, and their overlap may be much of the change in conductance."]}, "run_times": ["r²SCAN relaxation of a bulk crystal, in VASP, 2 runs (3 atoms): 66 to 120 s each on 16 vCPUs (AMD EPYC).", "r²SCAN bands of a bulk crystal, in VASP (3 atoms): 1,870 s on 32 vCPUs (AMD EPYC).", "PBEsol relaxation of a bulk crystal, in VASP, 2 runs (3 atoms): 22 to 82 s each on 16 vCPUs (AMD EPYC).", "PBEsol bands of a bulk crystal, in VASP (3 atoms): 636 s on 32 vCPUs (AMD EPYC).", "RPBE relaxation of a bulk crystal, in VASP, 2 runs (3 atoms): 21 to 88 s each on 16 vCPUs (AMD EPYC).", "RPBE bands of a bulk crystal, in VASP (3 atoms): 575 s on 32 vCPUs (AMD EPYC).", "PBEsol relaxation of a film, in VASP, 9 runs (9 to 10 atoms): 54 to 1,603 s each on 16 vCPUs (AMD EPYC).", "r²SCAN relaxation of a film, in VASP, 2 runs (9 to 10 atoms): 109 to 205 s each on 16 vCPUs (AMD EPYC).", "r²SCAN single point of a film, in VASP, 5 runs (9 to 10 atoms): 169 to 553 s each on 16 vCPUs (AMD EPYC, Intel Xeon).", "r²SCAN bands of a film, in VASP, 2 runs (9 to 10 atoms): 1,193 to 1,847 s each on 16 vCPUs (AMD EPYC).", "r²SCAN single point of a bulk crystal, in VASP (3 atoms): 104 s on 16 vCPUs (Intel Xeon).", "PBEsol bands of a film, in VASP, 2 runs (9 to 10 atoms): 478 to 556 s each on 16 vCPUs (AMD EPYC).", "PBEsol single point of a bulk crystal, in VASP (3 atoms): 59 s on 16 vCPUs (Intel Xeon).", "RPBE bands of a film, in VASP, 2 runs (9 to 10 atoms): 746 to 818 s each on 16 vCPUs (AMD EPYC).", "RPBE single point of a bulk crystal, in VASP (3 atoms): 60 s on 16 vCPUs (Intel Xeon).", "PBEsol relaxation of a film, in VASP, which ended unfinished (10 atoms): 934 s on 16 vCPUs (AMD EPYC).", "r²SCAN relaxation of a molecule, in VASP, 2 runs (2 atoms): 20 to 36 s each on 16 vCPUs (Intel Xeon).", "r²SCAN single point of a molecule, in VASP (2 atoms): 18 s on 16 vCPUs (AMD EPYC).", "PBEsol single point of a film, in VASP (9 atoms): 79 s on 16 vCPUs (AMD EPYC).", "PBEsol relaxation of a molecule, in VASP, 2 runs (2 atoms): 10 to 11 s each on 16 vCPUs (Intel Xeon).", "PBEsol single point of a molecule, in VASP (2 atoms): 6 s on 16 vCPUs (Intel Xeon).", "RPBE single point of a film, in VASP (9 atoms): 69 s on 16 vCPUs (AMD EPYC).", "RPBE relaxation of a molecule, in VASP, 2 runs (2 atoms): 8 to 14 s each on 16 vCPUs (AMD EPYC).", "RPBE single point of a molecule, in VASP (2 atoms): 9 s on 16 vCPUs (AMD EPYC)."]}